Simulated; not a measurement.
{"film": "amorphous In–Zn oxide (In:Zn = 1:1)", "defect": "one added H", "method": "Plane-wave PAW DFT in VASP 6.6.1, with the potentials In_d, Ga_d_GW, Zn, O and H, at 450 eV, in a periodic amorphous cell of about 72 metal atoms, made self-consistent at the one k-point (¼, ¼, ¼). Each run begins with a rough one in PBEsol, which in a charged cell gives a BRMIX warning, as it starts from neutral atoms. Every run is a single point at a structure that r²SCAN relaxed in our DFT code, in a cell that a learned potential had quenched. A defect's structure is a minimum from a search about one site. It needn't be the lowest there, nor its charge the stable one. The cell has one defect for about 100 O, and a uniform background cancels any charge. Its O are matched to the perfect film's by the least movement, which also names any vacant site, and a distance from the defect is from the nearest of that site and its H. r²SCAN and LAK are meta-GGAs, and HSE06 is a screened hybrid. A shift is a core electron's binding energy, as XPS sees it, less its element's mean in the perfect cell. An initial-state shift has no hole, and is that of the depth of r²SCAN's 1s level, for the metals too. A shift with the hole comes from the cost in total energy of taking an electron from one atom's O 1s, In 3d, Ga 2p or Zn 2p shell and out of the cell, while the valence electrons relax, without spin, and the atoms and the other core electrons are held. That cost less the 1s level's depth is set against its mean over eight O, or two atoms of that metal, drawn at random from the perfect cell, and the difference is added to the initial-state shift. A defect's cell is aligned with the perfect one on the levels of the half of the atoms that lie furthest from the defect. The atoms described are any hydroxyl's O, the nearest metal to any H on metal and, where electrons are trapped, the nearby metal or pair of metals whose spheres gain most s electrons in r²SCAN. Beside an H, those must also match the metals that hold the electrons in our DFT code. If that leaves no O or no metal, the most changed one is added, which is that within 4 Å whose 1s level the defect moves most, up or down. In, Ga and Zn count as bonded to O within 2.65, 2.35 and 2.5 Å, and to H within 2.45, 2.2 and 2.25, and H to O within 1.3.", "film's_making": "The film is modelled by 7 cubic, periodic and stoichiometric cells of 162 atoms, with no surface and no hydrogen of their own. A learned potential cooled each from a melt, at 10 K/ps from 1,900 to 700 K, at no pressure. 5 more of this film's cells were dropped for beginning to crystallise. r²SCAN relaxed the cells to zero pressure, though a cube keeps a shear stress of about 1 GPa, and aged them: it put a vacancy (neutral, and +2) or a proton at each O, or a hydride beside each metal atom, relaxed, undid that and relaxed again, and kept any form that was over 0.04 eV lower with no O–O or metal–metal bond. A wider search can still find lower ones. A sputtered or ALD film isn't made so, and its structure may differ.", "known_errors": "An initial-state shift can have the wrong sign beside a defect: in our first 450 or so defects, r²SCAN's hole added 0.4 to 1.0 eV at a hydroxyl, and took 0.3 to 1.0 eV from a metal with trapped electrons, 0.2 ± 0.1 from a hydride's metal and 0.1 ± 0.2 from an O beside a vacancy. Beside a charged defect that was alone, with no free carriers, the shifts would be roughly 0.2 eV higher for each positive charge and lower for each negative one, which can be 100% of them, and that isn't added. The few drawn atoms leave the zero of the shifts with a hole unsure by about 0.04 eV, or 8% of a shift of 0.5 eV. In five defects' cells, a cutoff of 600 eV or four k-points moved r²SCAN's shifts by at most 0.01 eV, or 2% of their mean size. Between gases, such shifts were within about 5% of those of PySCF with all electrons, though each metal had only two or three gases. No larger cell was tried, and no second code has repeated a film.", "lab_check": "Against hydroxyls' measured O 1s shifts in eight crystalline hydroxides and oxyhydroxides, r²SCAN's were 14% (0.16 eV) off on average, mostly too small, which passes our bar of 25%. LAK's and HSE06's were 12% off. In amorphous InGaZnO₄, ZnGa₂O₄ and ZnAl₂O₄, seven separations of O 1s from a metal's line, less the same in that metal's own oxide, were 92% (0.23 eV) off in r²SCAN, which misses that bar, though the sources themselves scatter by 0.1 to 0.3 eV. The shifts of metal–metal bonds in GaSe and InSe had the right sign and were 33% too small, but are too few for a test. No shift at a vacancy or a hydride was checked.", "series": "XPS shifts: added H atoms in amorphous In–Zn oxide (In:Zn = 1:1)", "cell": {"name": "cell 4, site 126", "atoms_with_no_defect": "In36 Zn36 O90", "side_Å": 12.76, "film's_density_g/cm³": 6.32}, "charge": "−1", "hydrogen_is": "a hydroxyl", "atoms_within_4_Å_of_the_defect_or_described_below,_by_their_numbers_in_this_cell,_xyz_in_Å": "H 162: 0.00 0.00 0.00; O 108: -0.73 -0.32 0.63; O 141: 1.26 0.56 -0.55; Zn 55: 0.37 0.86 1.80; In 17: 0.53 -0.69 -2.27; O 93: 0.91 -2.39 -0.71; In 18: -1.03 -2.44 0.14; In 8: -2.63 0.01 -0.57; O 126: -1.45 -1.37 -1.87; O 92: -1.95 1.88 -1.00; In 15: 2.72 -1.22 0.07; O 85: 0.59 2.69 1.15; Zn 70: 0.96 2.30 -1.74; O 113: 0.03 1.23 -3.09; In 25: 2.67 2.18 0.66; O 121: -0.49 0.42 3.46; O 139: 2.35 1.03 2.52; O 90: 2.78 -0.86 -2.15; In 4: -1.22 3.43 0.20; O 77: -3.33 0.72 1.32; O 112: -3.15 -1.85 0.27; O 103: -0.62 -2.79 2.32; Zn 47: 2.83 -0.99 2.82", "about_this_form": ["Its H is bonded as at charge +1, and metals nearby trap the two further electrons. Except in Ga-rich films with no In, such forms nearly always lie over their site's form at +1 in HSE06, even with the Fermi level at the conduction edge."], "atoms": [{"line": "O 1s of atom 108", "is": "a hydroxyl's O", "neighbours_(and_how_many_O_each_metal_has)": "Zn at 1.99 Å (4 O), In at 2.20 Å (6 O), In at 2.27 Å (6 O); H at 1.023 Å", "from_the_defect_Å": 1.02, "in_the_perfect_film": "Zn at 1.91 Å (5 O), In at 2.16 Å (6 O), In at 2.21 Å (6 O), In at 2.26 Å (6 O)", "moved_from_there_Å": 0.74, "initial-state_shift_in_r²SCAN_eV": 0.0, "of_which_the_change_from_the_perfect_film_eV": 0.51, "shift_with_the_hole_eV": {"r²SCAN": 0.66, "LAK": 0.77, "HSE06": 0.64}}, {"line": "Zn 2p of atom 47", "is": "a metal with a share of the trapped electrons", "neighbours": "O at 1.98, 2.06 and 2.10 Å; nearest metal Zn at 2.62 Å", "from_the_defect_Å": 4.12, "in_the_perfect_film": "O at 1.88, 1.89, 2.05 and 2.06 Å; nearest metal Zn at 2.83 Å", "moved_from_there_Å": 0.38, "s_electrons_gained_in_r²SCAN": 0.05, "initial-state_shift_in_r²SCAN_eV": 0.95, "of_which_the_change_from_the_perfect_film_eV": 0.74, "shift_with_the_hole_eV": {"r²SCAN": 0.16, "LAK": 0.1, "HSE06": 0.12}}], "other_atoms_within_4_Å": {"columns": "the atom (and its neighbours), its distance from the defect in Å, its initial-state shift in r²SCAN, and the change in that from the perfect film, in eV", "rows": ["O 141 (In3Zn, was InZn3) 1.48 -0.58 -1.00", "Zn 55 (4 O, was 5 O) 2.03 0.20 0.12", "In 17 (6 O) 2.43 0.07 0.05", "O 93 (In4) 2.65 0.04 0.29", "In 18 (6 O) 2.66 -0.14 0.12", "In 8 (6 O) 2.69 -0.76 0.07", "O 126 (In4) 2.73 -0.24 0.29", "O 92 (In3) 2.89 -0.33 0.11", "In 15 (5 O) 2.98 0.29 -0.01", "O 85 (In2Zn2) 2.99 -0.02 0.06", "Zn 70 (4 O) 3.04 0.12 -0.08", "O 113 (In2Zn2) 3.33 -0.02 -0.26", "In 25 (6 O) 3.51 0.07 -0.05", "O 121 (In2Zn2) 3.52 0.08 -0.10", "O 139 (In2Zn3) 3.60 0.34 0.24", "O 90 (In4) 3.62 0.00 -0.58", "In 4 (6 O) 3.64 0.07 0.02", "O 77 (In3Zn) 3.66 -0.49 -0.04", "O 112 (In4) 3.66 -0.61 0.04", "O 103 (InZn3) 3.68 0.22 0.08"]}, "initial-state_shifts_in_r²SCAN_of_the_cell's_89_O_other_than_a_hydroxyl's": {"mean_change_from_the_perfect_film_of_the_12_within_4_Å_eV": -0.07, "greatest_eV": {"here": 0.8, "at_the_same_sites_in_the_perfect_film": 0.67}, "number_over_+0.8_eV": {"here": 1, "at_the_same_sites_in_the_perfect_film": 0}}, "rough_addition_to_the_shifts_beside_the_defect_if_it_were_alone,_with_no_background_or_free_carriers,_as_a_point_charge_in_the_film's_calculated_static_permittivity_eV": -0.18, "mean_seconds_for_one_hole_on_16_vCPUs,_with_the_last_two_starting_from_r²SCAN's_orbitals": {"the start in PBEsol": 163, "r²SCAN": 438, "LAK": 380, "HSE06": 1494}, "run_times": ["r²SCAN ground state, with core levels and field gradients, in VASP, 2 runs (162 to 163 atoms): 439 to 1,001 s each on 16 vCPUs (AMD EPYC, Intel Xeon).", "single points with a core hole in r²SCAN, then LAK, then HSE06, in VASP, 2 runs (163 atoms): 2,338 to 2,614 s each on 16 vCPUs (Intel Xeon).", "LAK ground state, with core levels and field gradients, in VASP (163 atoms): 594 s on 16 vCPUs (Intel Xeon).", "HSE06 ground state, with core levels and field gradients, in VASP (163 atoms): 2,791 s on 16 vCPUs (Intel Xeon)."]}